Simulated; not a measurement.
{"formula": "Zr3Au2Al4", "space_group": "C2/m", "property": "Bader charges", "method": {"name": "r²SCAN, with Bader's analysis of the density", "program": "our DFT code", "known_error": "In our tests on over 100 crystals, our DFT code's and VASP's mean charges of an element differed by 0.01 e in the median, and by about 0.3 e at most, in perchlorates, where our DFT code's match a calculation with all the electrons."}, "notes": ["Sites are numbered by element in the order of the structure's list, and are given only where an element's atoms differ by 0.05 e or more.", "A Bader charge is not an oxidation state: in a salt it's usually smaller, and in an alloy it also counts how the atoms share the space.", "Our own script averages the atoms' charges, and gives any maximum of the density on a bond between two like atoms of a non-metal or metalloid to those atoms.", "Electrons between the atoms, as in an electride, count as an atom's unless the density has a maximum there.", "The values leave out spin–orbit coupling."], "structure": {"cell": {"a": 10.016, "b": 4.429, "c": 8.336, "beta": 116.99}, "sites": [["Zr", "2a", 0, 0, 0], ["Zr", "4i", 0.3465, 0, 0.322], ["Au", "4i", 0.3691, 0, 0.7064], ["Al", "4i", 0.0736, 0, 0.4031], ["Al", "4i", 0.2745, 0, 0.9394]], "relaxed_in": "r²SCAN", "starting_structure": "a calculated one from the Alexandria database"}, "values": {"mean_charges_e": {"Zr": 1.34, "Au": -2.71, "Al": 0.35}, "charges_of_unlike_sites_e": {"Al1": 0.74, "Al2": -0.03}, "mean_basin_volumes_Å3": {"Zr": 15.7, "Au": 29.7, "Al": 14.6}}, "ground_state": {"method": "r²SCAN", "program": "our DFT code", "energy_above_hull_meV_per_atom": 50, "magnetic_order": "none"}, "run_times": {"this_property": ["Our DFT code, r²SCAN single point with Bader charges (9 atoms, 576 k-points): 14 s on 16 vCPUs (AMD EPYC)."]}}